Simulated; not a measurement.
{"formula": "AuSnTe3", "space_group": "P-1", "property": "optical response and colour of a metal", "method": {"name": "r²SCAN+rVV10", "program": "dft", "known_error": "In our tests on 21 metals, its reflectance near 633 nm missed the measured one by 4 percentage points in the median, but by 19 to 28 in copper, TiN and AuAl₂, and in an earlier test by 38 in VN."}, "notes": ["The spectrum is that of independent particles, without local fields or spin–orbit coupling. The free electrons' damping isn't calculated, but taken as 0.1 eV. The transitions between bands are smeared by 0.1 eV, and their lifetimes, which would smooth peaks and dips, are left out.", "A reflectance is a flat surface's at normal incidence, and the colour is that of its mirror reflection in daylight. They and ε are means over polarisations. The film is free-standing and has that mean ε, and the sunlight is AM1.5G. The sphere is far smaller than the wavelength, and a value for a range is a mean over photon energy. The dip is the lowest clear local minimum from 390 to 750 nm, and its place is only rough.", "The lowest plasmon is taken as the first energy at which ε₁ rises through zero with an ε₂ under 2, or under 5 if that zero is sharp. The strongest peak of energy loss can lie far higher. Over 8 eV ε₁ often grazes zero, so the plasmon can be many eV wide, and another zero could have counted. Its energy hasn't been tested against measurement.", "The remaining notes are on the crystal's structure and ground state.", "The crystal's structure is within 0.1 Å of space group C2/m."], "structure": {"cell": {"a": 4.124, "b": 6.464, "c": 13, "alpha": 82.36, "beta": 80.83, "gamma": 71.65}, "sites": [["Au", "2i", 0.2482, 0.3571, 0.1482], ["Sn", "2i", 0.4303, 0.7917, 0.3439], ["Te", "2i", 0.074, 0.4455, 0.3959], ["Te", "2i", 0.1188, 0.9265, 0.8408], ["Te", "2i", 0.3818, 0.356, 0.8714]], "relaxed_in": "r²SCAN+rVV10", "starting_structure": "a calculated one from the Alexandria database"}, "values": {"unscreened_plasma_energy_of_free_electrons_eV": 2.51, "least_unscreened_plasma_energy_over_polarisations_eV": 0.47, "polarisation_of_plasmon_and_onset": "in the direction in which the crystal conducts best", "lowest_plasmon_eV": 15.4, "interband_onset_eV": null, "reflectance_percent": {"450 nm": 51, "550 nm": 46, "633 nm": 45, "650 nm": 45}, "permittivity_at_633_nm": {"ε1": 9.8, "ε2": 13}, "dip_in_reflectance": {"wavelength_nm": 700, "reflectance_percent": 44}, "interband_ε2": {"0.5 eV": 7.7, "0.75 eV": 18, "1 eV": 21, "1.25 eV": 21, "1.5 eV": 15, "2 eV": 13, "3 eV": 16, "5 eV": 6.3}, "colour_CIELAB": {"L*": 74, "a*": 0, "b*": -5, "C*": 5}, "sunlight_absorbed_by_an_opaque_piece_percent": 52, "daylight_through_a_10_nm_film_percent": 28, "width_of_hyperbolic_range_eV": 0.11, "absorption_of_a_small_sphere_in_water_um2_per_um3": {"400 to 700 nm": 12, "700 to 1350 nm": 4.1}, "mean_interband_ε2_from_800_to_2500_nm": 18}, "ground_state": {"method": "r²SCAN+rVV10", "program": "dft", "energy_above_hull_meV_per_atom": 74, "magnetic_order": "none"}, "notes_on_the_results": {"notes": ["The free electrons' plasma energy is 2.51 eV (3.4 at 18° from a, 2.6 at 37° from b and 0.5 perpendicular to the ab plane). The plasmon is given for light polarised in the direction in which the crystal conducts best. That polarisation's ε₁ first rises through zero at 0.52 eV, but with an ε₂ of 23 that is too damped to count as a plasmon. The lowest zero that is sharp, or has little loss, is the plasmon at 15.40 eV.", "Up to 8 eV, the mean ε₂ of the transitions between bands has local peaks of 22 at 1.0 eV and 19 at 2.7 eV. For light polarised in the direction in which the crystal conducts best, the ε₂ of the transitions between bands is already over 1 at 0.3 eV, the lowest energy that is looked at, so no onset is given. A clear window, in which it stays under 1 just above the plasmon, is looked for only where the plasmon lies under 5 eV.", "At 633 nm, depending on the polarisation, the reflectance runs from 42 to 46%, a contrast of 4 points.", "The absorption of a small sphere of it in water has no strong, clear peak between 0.5 and 5 eV, but rises to 84 μm² per μm³ by 5 eV. The sphere's plasmon needs ε₁ near −3.5 and a small ε₂.", "From 0.3 eV, the lowest energy that is looked at, to 0.41 eV the crystal is hyperbolic: ε₁ is negative for one polarisation and positive for another, and in both larger in size than ε₂. The loss matters least at 0.30 eV, where ε is −80 + 47i at 16° from a and 10 + 1.7i perpendicular to the ab plane. Its upper end is set by the negative ε₁, and just beyond it ε is −22 + 24i at 13° from a.", "r²SCAN+rVV10 puts the filled d bands of Au too high, so any transitions from them begin too low, in a true metal by some tenths of an eV. Local fields would change ε most for light polarised perpendicular to its chains."]}, "run_times": {"this_property": ["r²SCAN+rVV10 single point with independent-particle optics (10 atoms, 231 k-points, 87 empty bands, k·p interpolation between the k-points): 78 min on 16 vCPUs (AMD EPYC)."]}}